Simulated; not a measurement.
{"formula": "EuZn2Si2O7", "space_group": "Cmcm", "property": "Mössbauer parameters", "of": {"nucleus": "151Eu"}, "method": {"name": "r²SCAN", "program": "dft", "known_error": "In our tests its isomer shifts missed 26 measured ones by 1.3 mm/s on average, of a range of 14."}, "notes": ["The parameters are for atoms at rest. Velocities are for the γ ray of 21.54 keV. The coupling is eQVzz, for the ground level's tabulated quadrupole moment Q of +903 mb (Stone, IAEA, INDC(NDS)-0833, 2021).", "The isomer shift is against EuF₃, from the density at the nucleus by a straight line that is fitted to the measured shifts of 26 sites. It spreads the shifts of Eu(II) about half as widely again as they are measured. For Eu(III) it has held only in oxides and a fluoride. Beside Cl and Br, r²SCAN left that ion partly divalent, and its shift 4 mm/s too low. We haven't compared this nucleus's calculated couplings with measured ones.", "Spin–orbit coupling is left out, which can move the gradients at and beside Eu. In our tests it moved some heavy elements' by next to nothing, and Bi's in Bi₂Se₃ by over half.", "The gradients are those of the magnetic state, whose order, uneven filling of the orbitals or slight distortion can give a site a gradient or an asymmetry that the structure's symmetry forbids.", "In a metal, Eu that is really trivalent or of intermediate valence can come out too nearly divalent, with a shift that is several mm/s too low.", "The line was fitted to shifts from −13.6 to +0.8 mm/s, so one outside that range may be further off.", "The remaining notes are on the crystal's structure and ground state.", "r²SCAN can make the volume of a compound of divalent Eu 5% too small.", "r²SCAN can choose the wrong magnetic order in a metal."], "caution": "The crystal's structure or ground state is in some doubt; see the notes after the results.", "values": {"sites": {"Eu": {"isomer_shift_mm_per_s": -13.8, "quadrupole_coupling_mm_per_s": 23.2, "Vzz_1e21_V_per_m2": 18.5, "asymmetry": 0.31, "Vzz_axis": "along b (towards a neighbouring O)"}}}, "structure": {"cell": {"a": 12.861, "b": 7.814, "c": 6.373}, "sites": [["Eu", "4c", 0, 0.2251, 0.25], ["Zn", "8e", 0.2843, 0, 0], ["Si", "8g", 0.1169, 0.8046, 0.25], ["O", "4c", 0, 0.901, 0.25], ["O", "8g", 0.1971, 0.967, 0.25], ["O", "16h", 0.1246, 0.3041, 0.536]], "relaxed_in": "r²SCAN", "starting_structure": "a guess, made by putting other elements into another crystal's structure, and relaxing or resizing it with learned potentials"}, "ground_state": {"method": "r²SCAN", "program": "dft", "energy_above_hull_meV_per_atom": 11, "magnetic_order": "antiferromagnetic", "kind_of_order_is_decided_in_this_method": false}, "notes_on_the_results": {"notes": ["No hyperfine field is given, since in our tests at Eu and Gd its contact part was 3 to 8 times the whole measured field.", "The remaining notes are on the crystal's structure and ground state.", "The magnetic order is undecided, since the lowest states are too close to rank with confidence.", "r²SCAN puts europium's filled 4f states too high, which often closes a gap. In that functional the crystal's electrons nearly fill whole bands, so the real one may well be a semiconductor."]}, "run_times": {"this_property": ["r²SCAN single point with electric field gradients, 2 runs (24 atoms, spin-polarised): 41 s (288 k-points) and 3.5 min (576 k-points) on 16 vCPUs."]}}